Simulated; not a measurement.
{"formula": "MgPd5Ag4", "space_group": "P4/mmm", "property": "optical response and colour of a metal", "method": {"name": "r²SCAN", "program": "dft", "known_error": "In our tests on 21 metals, its reflectance near 633 nm missed the measured one by 4 percentage points in the median, but by 19 to 28 in copper, TiN and AuAl₂, and in an earlier test by 38 in VN."}, "notes": ["The spectrum is that of independent particles, without local fields or spin–orbit coupling. The free electrons' damping isn't calculated, but taken as 0.1 eV. The transitions between bands are smeared by 0.1 eV, and their lifetimes, which would smooth peaks and dips, are left out.", "A reflectance is a flat surface's at normal incidence, and the colour is that of its mirror reflection in daylight. They and ε are means over polarisations. The film is free-standing and has that mean ε, and the sunlight is AM1.5G. The sphere is far smaller than the wavelength, and a value for a range is a mean over photon energy.", "r²SCAN puts the filled d bands of Ag too high, so any transitions from them begin too low, in a true metal by some tenths of an eV.", "The lowest plasmon is taken as the first energy at which ε₁ rises through zero with an ε₂ under 2, or under 5 if that zero is sharp."], "structure": {"cell": {"a": 3.15, "c": 16.105}, "sites": [["Mg", "1a", 0, 0, 0], ["Pd", "1d", 0.5, 0.5, 0.5], ["Pd", "2h", 0.5, 0.5, 0.0934], ["Pd", "2h", 0.5, 0.5, 0.2978], ["Ag", "2g", 0, 0, 0.198], ["Ag", "2g", 0, 0, 0.3992]], "relaxed_in": "r²SCAN", "starting_structure": "a calculated one from the Alexandria database"}, "values": {"unscreened_plasma_energy_of_free_electrons_eV": 5.89, "least_unscreened_plasma_energy_over_polarisations_eV": 5.58, "polarisation_of_plasmon_and_onset": "none, as they are those of the mean ε", "lowest_plasmon_eV": null, "interband_onset_eV": null, "reflectance_percent": {"450 nm": 53, "550 nm": 60, "633 nm": 61, "650 nm": 61}, "permittivity_at_633_nm": {"ε1": -7.3, "ε2": 17}, "interband_ε2": {"0.5 eV": 8.9, "0.75 eV": 16, "1 eV": 24, "1.25 eV": 25, "1.5 eV": 23, "2 eV": 16, "3 eV": 8.9, "5 eV": 4.4}, "plasmonic_quality_−ε1/ε2_at_633_nm": 0.43, "colour_CIELAB": {"L*": 82, "a*": -1, "b*": 6, "C*": 6}, "sunlight_absorbed_by_an_opaque_piece_percent": 37, "daylight_through_a_10_nm_film_percent": 29, "width_of_hyperbolic_range_eV": 0.0, "absorption_of_a_small_sphere_in_water_um2_per_um3": {"400 to 700 nm": 22, "700 to 1350 nm": 5.6}, "mean_interband_ε2_from_800_to_2500_nm": 21}, "ground_state": {"method": "r²SCAN", "program": "dft", "energy_above_hull_meV_per_atom": 35, "magnetic_order": "none"}, "notes_on_the_results": {"notes": ["The free electrons' plasma energy is 5.89 eV (6.0 across c and 5.6 along c). The mean ε₁ first rises through zero at 6.71 eV, but with an ε₂ of 2.1 that is too damped to count as a plasmon. With such a loss a zero counts only if its width is under a fifth of its energy, and this one's width is 3.44 eV. The mean ε has no plasmon up to 24 eV.", "Up to 8 eV, the mean ε₂ of the transitions between bands has a local peak of 25 at 1.2 eV. It is already over 1 at 0.3 eV, the lowest energy that is looked at, so no onset is given.", "The absorption of a small sphere of it in water has no strong, clear peak between 0.5 and 5 eV, but rises to 99 μm² per μm³ by 5 eV. The sphere's plasmon needs ε₁ near −3.5 and a small ε₂."]}, "run_times": {"this_property": ["r²SCAN single point with independent-particle optics (10 atoms, 392 k-points, 164 bands, k·p interpolation between the k-points): 2.7 min on 4 vCPUs (AMD EPYC)."]}}